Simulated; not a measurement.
{"formula": "Ir2Pt", "space_group": "I4/mmm", "property": "Bader charges", "method": {"name": "r²SCAN, with Bader's analysis of the density", "program": "our DFT code", "known_error": "In our tests on over 100 crystals, our DFT code's and VASP's mean charges of an element differed by 0.01 e in the median, and by about 0.3 e at most, in perchlorates, where our DFT code's match a calculation with all the electrons."}, "notes": ["A Bader charge is not an oxidation state: in a salt it's usually smaller, and in an alloy it also counts how the atoms share the space.", "Our own script averages the atoms' charges, and gives any maximum of the density on a bond between two like atoms of a non-metal or metalloid to those atoms.", "Electrons between the atoms, as in an electride, count as an atom's unless the density has a maximum there.", "The values leave out spin–orbit coupling."], "values": {"mean_charges_e": {"Ir": 0.07, "Pt": -0.15}, "mean_basin_volumes_Å3": {"Ir": 14.3, "Pt": 15.2}}, "structure": {"cell": {"a": 2.737, "c": 11.692}, "sites": [["Ir", "4e", 0, 0, 0.3276], ["Pt", "2a", 0, 0, 0]], "relaxed_in": "r²SCAN", "starting_structure": "a calculated one from the Alexandria database"}, "ground_state": {"method": "r²SCAN", "program": "our DFT code", "energy_above_hull_meV_per_atom": 51, "magnetic_order": "none"}, "run_times": {"this_property": ["Our DFT code, r²SCAN single point with Bader charges (3 atoms, 4,608 k-points): 15 s on 4 vCPUs (Intel Xeon)."]}}